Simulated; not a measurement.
{"formula": "Ba2LuTaO6", "space_group": "Fm-3m", "property": "dielectric response", "method": {"name": "r²SCAN perturbation theory, at 0 K", "program": "dft", "known_error": "In our tests against measurements, in r²SCAN, electronic permittivities under 5, in transition metals' compounds, were typically 10% off (4 crystals), and static ones from 20 to 40 were 16% off (20, mostly measured at room temperature)."}, "notes": ["The indices and the reflectance, at normal incidence, hold well below the gap and above the vibrations, and the polarisability is by Clausius and Mossotti's relation.", "Tensors have x along a and y in the plane of a and b, and a Born tensor is that of the atom at its site's listed position, with a row for each direction of the field.", "The listed frequencies are harmonic, at Γ and transverse, with each degenerate set given once, and a negative one is imaginary. Stability away from Γ wasn't calculated.", "The values leave out spin–orbit coupling.", "The remaining notes are on the crystal's structure and ground state.", "In a wide-gap oxide of Ti, V, Nb, Ta, Mo or W, the gap in r²SCAN is typically 0 to 15% below the measured edge of absorption, by our tests.", "With spin–orbit coupling a gap in r²SCAN is usually too narrow, so it needn't be nearer the real one than the gap without."], "caution": "Some of these results are doubtful; see the notes after them.", "structure": {"cell": {"a": 8.385}, "sites": [["Ba", "8c", 0.25, 0.25, 0.25], ["Lu", "4a", 0, 0, 0], ["Ta", "4b", 0.5, 0.5, 0.5], ["O", "24e", 0.2621, 0, 0]], "relaxed_in": "r²SCAN", "starting_structure": "a calculated one from the Materials Project"}, "values": {"static_permittivity": 37.9, "electronic_permittivity": 4.34, "ionic_permittivity": 33.5, "refractive_index": 2.08, "principal_refractive_indices": [2.083, 2.083, 2.083], "birefringence": 0.0, "reflectance_below_the_gap": 0.123, "electronic_polarisability_Å3_per_formula_unit": 18.5, "static_permittivity_tensor": [[37.9, 0, 0], [0, 37.9, 0], [0, 0, 37.9]], "electronic_permittivity_tensor": [[4.34, 0, 0], [0, 4.34, 0], [0, 0, 4.34]], "born_charges_e": [{"site": "Ba", "mean": 2.75}, {"site": "Lu", "mean": 4.57}, {"site": "Ta", "mean": 6.67}, {"site": "O", "mean": -2.79, "tensor": [[-4.46, 0, 0], [0, -1.95, 0], [0, 0, -1.95]]}], "infrared_active_frequencies_cm-1": [101, 172, 245, 538], "permittivity_that_each_adds": [14.4, 11.8, 5.77, 1.6], "other_optical_frequencies_cm-1": [-6, 102, 206, 388, 584, 824], "highest_polar_longitudinal_frequency_cm-1": 693}, "ground_state": {"method": "r²SCAN", "program": "dft", "energy_above_hull_meV_per_atom": 0, "magnetic_order": "none"}, "notes_on_the_results": {"notes": ["Of the 33.5 that the ions add to the mean permittivity, 14.4 comes from the vibration at 101 cm⁻¹ (kinetic energy 60% Ba, 19% O and 13% Ta), 11.8 from that at 172 cm⁻¹ (59% Lu and 36% O) and 5.77 from that at 245 cm⁻¹ (58% Ta and 33% O).", "The lowest optical vibration's kinetic energy is 100% O, and the highest one's 100% O.", "The lowest frequency is too near zero to tell whether the crystal would distort, since for such a vibration a real one under 32 cm⁻¹ can't be told from an imaginary one.", "The structure's symmetry forbids piezoelectricity."]}, "run_times": {"this_property": ["r²SCAN DFPT Γ-point phonons, permittivity and Born charges with their ground state (10 atoms, 4×4×4 k-mesh, further k-points of its own for the field's response): 48 s on 4 vCPUs (Intel Xeon)."]}}